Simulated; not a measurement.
{"formula": "Ca8AuGa2", "space_group": "C2/m", "property": "optical response and colour of a metal", "method": {"name": "r²SCAN", "program": "dft", "known_error": "In our tests on 21 metals, its reflectance near 633 nm missed the measured one by 4 percentage points in the median, but by 19 to 28 in copper, TiN and AuAl₂, and in an earlier test by 38 in VN."}, "notes": ["The spectrum is that of independent particles, without local fields or spin–orbit coupling. The free electrons' damping isn't calculated, but taken as 0.1 eV. The transitions between bands are smeared by 0.1 eV, and their lifetimes, which would smooth peaks and dips, are left out.", "A reflectance is a flat surface's at normal incidence, and the colour is that of its mirror reflection in daylight. They and ε are means over polarisations. The film is free-standing and has that mean ε, and the sunlight is AM1.5G. The sphere is far smaller than the wavelength, and a value for a range is a mean over photon energy. The dip is the lowest clear local minimum from 390 to 750 nm, and its place is only rough.", "The lowest plasmon is taken as the first energy at which ε₁ rises through zero with an ε₂ under 2, or under 5 if that zero is sharp. The strongest peak of energy loss can lie far higher. Over 8 eV ε₁ often grazes zero, so the plasmon can be many eV wide, and another zero could have counted. Its energy hasn't been tested against measurement."], "values": {"unscreened_plasma_energy_of_free_electrons_eV": 1.78, "least_unscreened_plasma_energy_over_polarisations_eV": 1.49, "polarisation_of_plasmon_and_onset": "in the direction in which the crystal conducts best", "lowest_plasmon_eV": 10.49, "interband_onset_eV": null, "reflectance_percent": {"450 nm": 55, "550 nm": 53, "633 nm": 56, "650 nm": 57}, "permittivity_at_633_nm": {"ε1": -5.7, "ε2": 12}, "dip_in_reflectance": {"wavelength_nm": 570, "reflectance_percent": 53}, "interband_ε2": {"0.5 eV": 48, "0.75 eV": 44, "1 eV": 35, "1.25 eV": 26, "1.5 eV": 21, "2 eV": 11, "3 eV": 5.4, "5 eV": 3.3}, "plasmonic_quality_−ε1/ε2_at_633_nm": 0.48, "colour_CIELAB": {"L*": 79, "a*": 0, "b*": -1, "C*": 1}, "sunlight_absorbed_by_an_opaque_piece_percent": 42, "daylight_through_a_10_nm_film_percent": 37, "width_of_hyperbolic_range_eV": 0.0, "absorption_of_a_small_sphere_in_water_um2_per_um3": {"400 to 700 nm": 31, "700 to 1350 nm": 6.4}, "mean_interband_ε2_from_800_to_2500_nm": 34}, "structure": {"cell": {"a": 18.742, "b": 5.203, "c": 7.247, "beta": 107.98}, "sites": [["Ca", "4i", 0.0962, 0, 0.4412], ["Ca", "4i", 0.1648, 0, 0.9605], ["Ca", "4i", 0.2929, 0, 0.6888], ["Ca", "4i", 0.4687, 0, 0.2044], ["Au", "2a", 0, 0, 0], ["Ga", "4i", 0.317, 0, 0.2924]], "relaxed_in": "r²SCAN", "starting_structure": "a calculated one from the Alexandria database"}, "ground_state": {"method": "r²SCAN", "program": "dft", "energy_above_hull_meV_per_atom": 26, "magnetic_order": "none"}, "notes_on_the_results": {"notes": ["The free electrons' plasma energy is 1.78 eV (2.0 along b, 1.8 at 25° from c and 1.5 at 43° from a). The plasmon is given for light polarised in the direction in which the crystal conducts best. That polarisation's ε₁ first rises through zero at 0.38 eV, but with an ε₂ of 49 that is too damped to count as a plasmon. The lowest zero that is sharp, or has little loss, is the plasmon at 10.49 eV.", "Up to 8 eV, the mean ε₂ of the transitions between bands has a local peak of 3.9 at 5.8 eV. For light polarised in the direction in which the crystal conducts best, the ε₂ of the transitions between bands is already over 1 at 0.3 eV, the lowest energy that is looked at, so no onset is given. A clear window, in which it stays under 1 just above the plasmon, is looked for only where the plasmon lies under 5 eV.", "At 633 nm, by axis, ε is −9.0 + 12i at 39° from a, −6.1 + 14i at 21° from c and −2.0 + 9.5i along b. Depending on the polarisation, the reflectance runs from 46 to 63%, a contrast of 17 points.", "The absorption of a small sphere of it in water has no strong, clear peak between 0.5 and 5 eV, but rises to 76 μm² per μm³ by 5 eV. The sphere's plasmon needs ε₁ near −3.5 and a small ε₂.", "From 4.71 eV to 5.77 eV, ε₁ is negative for one polarisation and positive for another, and that is the widest of several such stretches. But to count as hyperbolic it has to be larger in size than ε₂ in both, and no such range is 0.05 eV wide. Within that stretch it comes nearest at 4.92 eV, where ε is −0.57 + 3.3i at 52° from c and 0.68 + 2.9i at 34° from a."]}, "run_times": {"this_property": ["r²SCAN single point with independent-particle optics (11 atoms, 200 k-points, 100-point k-mesh for the optics, 194 bands, k·p interpolation between the k-points): 57 s on 16 vCPUs (AMD EPYC)."]}}